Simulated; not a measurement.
{"formula": "KInGe2Cl8", "space_group": "P-1", "property": "relaxed structure and formation energy", "method": {"name": "r²SCAN+rVV10", "program": "dft", "known_error": "On layered crystals in our tests, it missed measured formation enthalpies by 0.08 eV per atom and volumes by 1.9% on average. Its competing phases and elements may have used any of our builds. Put on one zero, their energies agreed within 0.13 meV per atom in nine of ten, but about one magnetic run in fifty ended in another state."}, "notes": ["The hull is built from a list of measured and predicted phases of these elements, in the same method. Most of those were relaxed by a learned potential and then loosely by DFT, which in a few left the potential's cell as it was.", "A label such as Cl1 counts that element's sites, in the structure's order.", "The formation energy is relative to bcc K, fcc In, diamond Ge and Cl₂ molecules.", "Our list of phases has no other structure of this formula, so none was compared.", "The gap of a halide in r²SCAN+rVV10 is typically 25 to 35% too narrow, by our tests."], "caution": "Some of these results are doubtful; see the notes after them.", "values": {"formation_energy_eV_per_atom": -1.324, "energy_above_hull_meV_per_atom": 47, "cohesive_energy_eV_per_atom": 3.17, "band_gap_eV": 3.28, "gap_is_direct": false, "least_direct_gap_eV": 3.36, "density_g_per_cm3": 2.97, "volume_Å3_per_atom": 27.16, "magnetic_order": "none", "dimensions_of_bonding": 2, "is_polar": false, "nearest_neighbours_Å": {"Ge–Cl": 2.27, "In–Cl": 2.42, "K–Cl": 3.08}, "neighbours": {"K": "10 Cl (6 at 3.08 to 3.23 and 4 at 3.68 to 3.88 Å) [2 more Cl at 4.58 Å]", "In": "6 Cl (2 at 2.42 and 4 at 2.60 Å) [InCl₆ octahedron, angles 86 to 94°]", "Ge": "3 Cl (1 at 2.27, 1 at 2.45 and 1 at 2.46 Å) [GeCl₃ trigonal pyramid]", "Cl1": "1 In at 2.42 Å and 1 K at 3.08 Å", "Cl2": "1 Ge at 2.45 Å, 1 In at 2.60 Å (Ge–Cl–In 141°) and 1 K at 3.68 Å", "Cl3": "1 Ge at 2.27 Å and 1 K at 3.23 Å", "Cl4": "1 Ge at 2.46 Å, 1 In at 2.60 Å (Ge–Cl–In 104°) and 2 K at 3.17 and 3.88 Å"}, "shortest_distances_of_other_pairs_Å": {"In–Ge": 3.99}, "lowest_mixture_of_other_formulas": [{"formula": "KGeCl3", "space_group": "P2_1/m", "share_of_atoms": 0.417, "formation_energy_eV_per_atom": -1.544, "structure_is_by_analogy": true}, {"formula": "InCl3", "space_group": "C2/m", "share_of_atoms": 0.333, "formation_energy_eV_per_atom": -1.461, "structure_is_by_analogy": true}, {"formula": "GeCl4", "space_group": "P2_1/c", "share_of_atoms": 0.208, "formation_energy_eV_per_atom": -1.155, "structure_is_from": "the Materials Project"}, {"formula": "Ge", "share_of_atoms": 0.042}], "energy_above_that_mixture_meV_per_atom": 47}, "structure": {"cell": {"a": 5.875, "b": 7.121, "c": 8.049, "alpha": 90.72, "beta": 102.9, "gamma": 96.45}, "sites": [["K", "1a", 0, 0, 0], ["In", "1b", 0, 0, 0.5], ["Ge", "2i", 0.4723, 0.6219, 0.2591], ["Cl", "2i", 0.212, 0.218, 0.3429], ["Cl", "2i", 0.1442, 0.7088, 0.3748], ["Cl", "2i", 0.2638, 0.6284, -0.0139], ["Cl", "2i", 0.3599, 0.0487, 0.7582]], "relaxed_in": "r²SCAN+rVV10", "before_relaxation": {"source": "a calculated one from the Alexandria database", "space_group": "P-1", "cell": {"a": 6.168, "b": 7.299, "c": 8.771, "alpha": 94.67, "beta": 93.69, "gamma": 94.98}, "sites": [["K", "1a", 0, 0, 0], ["In", "1b", 0, 0, 0.5], ["Ge", "2i", 0.4682, 0.6001, 0.2649], ["Cl", "2i", 0.2023, 0.1758, 0.3228], ["Cl", "2i", 0.2085, 0.7015, 0.441], ["Cl", "2i", 0.2776, 0.6529, 0.0417], ["Cl", "2i", 0.3014, 0.1037, 0.7303]]}}, "notes_on_the_results": {"notes": ["DFT reaches this structure both by itself and after a learned potential has taken the relaxation's first steps. No distortion of lower symmetry was looked for, except any that an order of spins or orbitals brings, so the crystal may be unstable against one.", "The crystal's relaxation moved far from the starting structure.", "Through its 6 Cl, In shares corners with 4 Ge. Through its 3 Cl, Ge shares corners with 2 In. That count leaves out K.", "The strongest bonds, judged by their lengths, form layers, and the shortest contact between those is Ge–Cl at 3.25 Å.", "No moments survive from a start with parallel spins.", "The band gap is indirect, from a point near k = (0.27, 0.25, −0.51) to a point near k = (0.18, 0, −0.33). At their nearest, the two edges' k-points lie 0.28 Å⁻¹ apart. The least direct gap lies at a point near k = (0.19, 0.04, −0.46). Here k is in the reciprocal axes of the conventional cell."]}, "run_times": {"relaxation_and_ground_state": ["The learned potential PET-MAD, first guess at the structure, which DFT may not use (12 atoms): 16 s on 4 vCPUs (AMD EPYC).", "r²SCAN+rVV10 single point, 2 runs (12 atoms, spin-polarised): 15 s (32 k-points) and 15 s (24 k-points) on 16 vCPUs (Intel Xeon).", "r²SCAN+rVV10 relaxation, 4 runs (12 atoms): from 10 s (24 k-points, 6 steps) to 22 s (32 k-points, 10 steps) on 16 vCPUs (Intel Xeon), summing to 71 s.", "r²SCAN+rVV10 single point with band energies, 3 runs (12 atoms, 36 k-points): from 9 s (bands at 53 k-points) to 17 s (bands at 130 k-points) on 16 vCPUs (Intel Xeon), summing to 35 s.", "Together these used 37 vCPU-minutes."]}}